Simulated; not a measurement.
{"formula": "YN", "space_group": "Fm-3m", "property": "the gap and the moments in a hybrid functional", "method": {"name": "a hybrid functional, starting from the crystal as relaxed in r²SCAN", "program": "dft", "settings": {"hybrid": "PBE0"}, "run_in": "PBE0", "as_run": ["The DFT code calculated the crystal as relaxed in r²SCAN, with no atom moved, in PBE0, which has 25% exact exchange at every range, with the rest of exchange and correlation from PBE."], "in_general": "Bands and any moments are made self-consistent in the hybrid from the ground state's magnetic order, with atoms held and without spin–orbit coupling. The less a crystal screens, the more exact exchange it needs. In our tests against 125 nonmagnetic solids' measured gaps, HSE06 was mostly nearer where PBE0 gave under 5 eV, which averaged 0.5 too wide. PBE0 was nearer above. Beyond 6.5 eV both fell short. The DFT code gives the levels and the moments, and our own scripts find the band edges among them."}, "notes": ["The DFT code calculated the crystal as relaxed in r²SCAN, with no atom moved, in PBE0, which has 25% exact exchange at every range, with the rest of exchange and correlation from PBE."], "structure": {"cell": {"a": 4.896}, "sites": [["Y", "4a", 0, 0, 0], ["N", "4b", 0.5, 0.5, 0.5]], "relaxed_in": "r²SCAN", "starting_structure": "a measured one from the Crystallography Open Database"}, "values": {"band_gap_by_PBE0_in_eV": 1.75}, "notes_on_the_results": {"notes": ["Band gap (PBE0): 1.75 eV, indirect, from Γ to X. The least direct gap is 2.21 eV, at X. r²SCAN's own gap is 0.58 eV, and its least direct gap is 0.98 eV."]}, "run_times": {"this_calculation": ["PBE0 single point (2 atoms, 8×8×8 k-mesh): 4 s on 16 vCPUs (AMD EPYC)."]}}